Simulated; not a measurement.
{"formula": "WSeS", "space_group": "P-6m2", "property": "Pockels effect", "method": {"name": "r²SCAN perturbation theory for χ⁽²⁾, the Raman tensors and the Born charges, and r²SCAN+rVV10 finite displacements for the vibrations at Γ, in a clamped cell at 0 K and at low optical frequency", "program": "The DFT code, with our own scripts for combining those by Veithen, Gonze and Ghosez's formula", "known_error": "In our tests on three crystals whose gaps in r²SCAN are under 1.5 eV, CdSe's r was 0.9 times the measured one, GaAs's 1.4 times, and CuCl's had the wrong sign."}, "notes": ["r is in Voigt's notation, with x along a and z along c. Symmetry gives the entries that aren't listed, and all change sign in the inverted crystal.", "Each largest value is over all polarisations of the light and directions of the field. The field's sense, which isn't given, is the one that makes r positive, and its parts' signs follow that.", "A field E changes the refractive index n by −n³rE/2.", "The values leave out spin–orbit coupling.", "The remaining notes are on the crystal's structure and ground state.", "With spin–orbit coupling a gap in r²SCAN+rVV10 is usually too narrow, so it needn't be nearer the real one than the gap without."], "caution": "The crystal's structure or ground state is in some doubt; see the notes after the results.", "structure": {"cell": {"a": 3.232, "c": 12.826}, "sites": [["W", "1a", 0, 0, 0], ["W", "1d", "1/3", "2/3", 0.5], ["Se", "2g", 0, 0, 0.3682], ["S", "2h", "1/3", "2/3", 0.1203]], "relaxed_in": "r²SCAN+rVV10", "starting_structure": "a calculated one from the Alexandria database"}, "values": {"largest_r_pm_per_V": 0.24, "largest_n3r_pm_per_V": 12.5, "largest_n3r_over_the_permittivity_along_the_field_pm_per_V": 0.9, "of_the_largest_r": {"light_polarised": "along a", "field": "at θ = 90° from z and φ = 90° from x", "electrons_part_pm_per_V": 0.25, "ions_part_pm_per_V": -0.02, "clamped_permittivity_along_the_field": 14.1, "vibrations_that_give_most": [{"frequency_cm-1": 252, "part_pm_per_V": -0.05, "kinetic_energy": "54% on Se and 46% on W"}, {"frequency_cm-1": 346, "part_pm_per_V": 0.03, "kinetic_energy": "74% on S and 26% on W"}]}, "of_the_largest_n3r_over_the_permittivity": {"light_polarised": "along a", "field": "at θ = 59° from z and φ = 90° from x", "refractive_index": 3.744, "r_pm_per_V": 0.2, "electrons_part_pm_per_V": 0.22, "ions_part_pm_per_V": -0.01, "clamped_permittivity_along_the_field": 11.9, "vibrations_that_give_most": [{"frequency_cm-1": 252, "part_pm_per_V": -0.04, "kinetic_energy": "54% on Se and 46% on W"}, {"frequency_cm-1": 346, "part_pm_per_V": 0.02, "kinetic_energy": "74% on S and 26% on W"}]}, "r_pm_per_V": {"r22": 0.24}, "electrons_parts_pm_per_V": {"r22": 0.25}, "ions_parts_pm_per_V": {"r22": -0.02}, "refractive_indices_for_light_polarised": {"across c": 3.744, "along c": 2.436}}, "ground_state": {"method": "r²SCAN+rVV10", "program": "dft", "energy_above_hull_meV_per_atom": 13, "magnetic_order": "none"}, "notes_on_the_results": {"notes": ["The electrons' response keeps r²SCAN's own gap, which is about 1.2 eV on its k-mesh, though a mesh can miss the band edges. The cell is clamped, as above its acoustic resonances, so the part that a piezoelectric strain adds is left out.", "The product n³r is largest for about the same light and field as r.", "The remaining notes are on the crystal's structure and ground state.", "The crystal's relaxation began in space group P3m1 with 6 atoms in the primitive cell, and ended within 0.03 Å of the higher symmetry of space group P-6m2.", "At its size, the gap in r²SCAN+rVV10 is typically 20 to 40% too narrow, by our tests, and can be under half the real one."]}, "run_times": {"this_property": ["r²SCAN DFPT Raman tensors and χ⁽²⁾ with their ground state (6 atoms, 98 k-points, 784-point k-mesh for the density and further k-points of its own for the field's response): 85 s on 16 vCPUs (AMD EPYC).", "r²SCAN+rVV10 finite-difference Γ-point phonons with their ground state (6 atoms, 300 k-points): 34 s on 16 vCPUs (AMD EPYC).", "r²SCAN DFPT permittivity and Born charges with their ground state (6 atoms, 300 k-points, further k-points of its own for the field's response): 14 s on 16 vCPUs (AMD EPYC).", "Together these used 35 vCPU-minutes."]}}